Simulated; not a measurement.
{"formula": "MoCl3", "space_group": "P-31c", "property": "band gap", "method": {"name": "HSE06, without phonons or spin–orbit coupling", "program": "dft", "known_error": "In our one test on a magnet of a 4d or 5d metal HSE06's gap was about 2 eV wider than the measured one, and in 44 magnetic insulators of 3d metals it missed by 0.7 eV on average."}, "notes": ["HSE06's band edges were sought on its k-mesh, at points where the ground state's bands lie at or near their edges, and where its own levels pointed to a narrower gap. So a place that symmetry doesn't fix is usually taken from those bands, and is only rough.", "Excitations within a partly filled d shell can absorb light far below this gap.", "An atomic sphere holds only a third to three quarters of a 4d or 5d ion's spin.", "Coordinates of k are in the reciprocal axes of the conventional cell.", "The remaining notes are on the crystal's structure and ground state.", "r²SCAN+U+rVV10 can choose the wrong magnetic order, or give one to a crystal that really has none."], "caution": "The crystal's structure or ground state is in some doubt; see the notes after the results.", "values": {"band_gap_eV": 3.62, "gap_type": "indirect", "valence_top_at": "near k = (0.5, 0, 0.33)", "conduction_bottom_at": "H", "least_direct_gap_eV": 3.68, "least_direct_gap_at": "near k = (0.42, −0.21, 0.34)", "sizes_of_the_largest_moments_within_atomic_spheres_μB": {"Mo": 2.08}}, "structure": {"cell": {"a": 6.193, "c": 11.684}, "sites": [["Mo", "2a", 0, 0, 0.25], ["Mo", "2c", "1/3", "2/3", 0.25], ["Cl", "12i", 0.0106, 0.3335, 0.1293]], "relaxed_in": "r²SCAN+U+rVV10 (U = 2.7 eV on Mo)", "starting_structure": "a measured one from the Crystallography Open Database"}, "ground_state": {"method": "r²SCAN+U+rVV10", "program": "dft", "energy_above_hull_meV_per_atom": 0, "band_gap_eV": 3.78, "magnetic_order": "antiferromagnetic"}, "notes_on_the_results": {"notes": ["The remaining notes are on the crystal's structure and ground state.", "Its volume ends 9% larger than in the measured structure from which it began, which is beyond the usual error.", "The crystal's relaxation began in space group C2/c with 16 atoms in the primitive cell, and ended within 0.03 Å of the higher symmetry of space group P-31c.", "The gap in r²SCAN+U+rVV10 may be too narrow, but a U on Mo or W can also open a gap in a crystal that is really a metal."]}, "run_times": {"this_property": ["HSE06 single point with band energies (16 atoms, 18 k-points, bands at 10 k-points, spin-polarised): 92 s on 16 vCPUs (AMD EPYC).", "PBEsol+U single point (16 atoms, 12 k-points, spin-polarised): 18 s on 4 vCPUs (AMD EPYC).", "HSE06 single point (16 atoms, 18 k-points, spin-polarised): 1.9 min on 16 vCPUs (AMD EPYC).", "Together these used 56 vCPU-minutes."]}}